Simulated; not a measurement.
{"reaction": "[MoO₂Cl₂(H₂O)₂] + H⁺ + e⁻ ⇌ [MoOCl₂(OH)(H₂O)₂]", "what": "Reduction of Mo(VI) with 2 × chloride, at a net charge of 0, to Mo(V), with a proton for each electron", "ligand": {"name": "chloride", "as_a_neutral_molecule": "HCl", "SMILES_without_its_movable_protons,_and_with_its_donors_numbered": "[Cl-:1]"}, "about": "An equilibrium in water at 25 °C and infinite dilution, of the sort that decides what wet etches, cleans and polishes dissolve and keep in solution. A complex here has one central atom, and is given in its lowest form found, with whatever number of bound waters that has. Ions and ligands are crossed to fill series, so many of these species would really precipitate, polymerise or react further, or form too slowly to be seen, and none of that is considered.", "series": ["Reduction of M(VI) with 2 × chloride, at a net charge of 0, to M(V), with a proton for each electron", "Reduction of Mo(VI) with 2 × L, at a net charge of 0, to Mo(V), with a proton for each electron", "Reduction of Mo(VI) with n × chloride, at a net charge of 0, to Mo(V), with a proton for each electron", "Reduction of Mo(VI) with 2 × chloride, at a net charge of q, to Mo(V), with a proton for each electron"], "method": {"solvent": "There are two models of the water, both inside a continuum. The fuller one gives each solute 12 explicit outer waters, beyond any that are bound to its centre. The other has no outer waters. The continuum has no hydrogen bonds, and hydrates small or highly charged ions too weakly, so without outer waters a reaction that neutralises charge is often too favourable by many powers of ten.", "structures": "The learned potential OrbMol-v2, with a cheap continuum and corrections from DFT, searched the number of bound waters, the donors, the protons' places, the shape and the conformation. The lowest forms were then relaxed in B3LYP-D4 by PySCF, in C-PCM water with SMD's radii, with def2-SVP on H to F, def2-TZVP on heavier atoms (less the main groups' f functions), and diffuse functions on N, chalcogens and halogens. They were ranked by their free energy in ωB97M-V, the main method, less 8 kJ/mol for each bound water, which is our estimate of its gain from outer waters. The lowest was given outer waters, as were any close second and any likely form with one or two more bound waters, which may last only among outer ones. The lowest of those was then taken, by that method and the potential's vibrations, or by DFT's own where those were in doubt. It's used in every method. The model with no outer waters uses the form from which that cluster was begun, which needn't be its own lowest. Except under its clusters, a species is described below as it is with no outer waters.", "outer_waters": "The learned potential searched about 250 arrangements of the outer waters on that form, and B3LYP-D4 relaxed the whole of the likeliest cluster in which the solute keeps its protons and ligands. Its vibrations are from one-sided differences of DFT's forces, less the potential's estimate of their anharmonic error. A solute X has the chemical potential of X(H₂O)₁₂, less that of (H₂O)₁₂ at a twelfth of the liquid's concentration. One minimum so stands for the liquid's many arrangements. Bound waters may come off as it relaxes, which leaves more than 12 outer ones, and those further ones are subtracted at water's own chemical potential. The solute's conformation isn't searched again among the waters, so it may keep an inner hydrogen bond that they would really open. A free ligand, or an ion with only water's ligands, usually has the mean of two or three independent searches. Any CCSD(T) value with outer waters is ωB97M-V's, plus what CCSD(T) changes in the reaction without them, in which each proton is for this counted as H₃O⁺ less H₂O. There is none if a species has another form among the waters.", "free_energies": "All methods share the terms for nuclear motion: a rigid rotor with B3LYP-D4's unscaled harmonic vibrations, from differences of its forces, with Grimme's free-rotor entropy for modes under about 100 cm⁻¹. Small imaginary wavenumbers, which waters' nearly free turns often give, count as real. The terms include the spin's multiplicity and the symmetry number, which for a complex and its clusters is that of its donors on the nearest ideal polyhedron, halved if it's chiral and its ligand isn't. A linear complex has the whole molecule's, if that is larger. Other forms, conformers and orbital degeneracy aren't counted. Solutes are at 1 mol/L, and water is the pure liquid.", "stand_ins": "So it searched again, with a closed-shell element standing in for the centre, for the outer waters of [MoO₂Cl₂(H₂O)₂], and for the outer waters of [MoOCl₂(OH)(H₂O)₂]. DFT relaxed both results with the real element, and the second was taken if it was clearly lower or a new form.", "energies": "Final energies are single points by PySCF, in the def2-TZVPD basis with density fitting, in SMD's continuum of water at 25 °C, with SMD18's radii for Br and I and at least 2 Å for each metal. Elements past Kr have def2's scalar-relativistic core potentials, and there is no other relativity, no spin–orbit coupling and no counterpoise correction. The second continuum is C-PCM, with 1.2 times the van der Waals radii (1.32 Å for H, and at least 2.4 Å for metals) and no surface tensions. The values in a vacuum are on the same structures. There most ions with two or more negative charges don't bind their last electrons, which only the basis holds in. Open shells are unrestricted. Several fillings of the centre's open shell were tried where its levels lie close.", "water": "With outer waters, a water molecule's chemical potential is the step from (H₂O)₁₂ to (H₂O)₁₃, by the means of about 16 searches of each. Without them, it's that of one molecule in the continuum, at 55.34 mol/L.", "electrons": "The electron is at the standard hydrogen electrode, with H₂ gas at 1 bar calculated in the same method.", "properties": "Charges, spins and Wiberg's bond orders are of ωB97M-V's orbitals in SMD, in intrinsic atomic orbitals that are built on the free atoms' Hartree–Fock orbitals. The frontier levels are that calculation's too, where the lowest empty one is often a diffuse state, and the dipole is about the centre of mass.", "tests": "Of 464 species that were searched again with twice the starts, 13 came out over 14 kJ/mol lower with outer waters, which is 2.5 powers of ten in a constant, and 13 as much higher. The largest fall was 25 kJ/mol. Of 925 searches of outer waters on ions that had several, 1 ended over 25 kJ/mol above their middle one, or the lower of two. Such a stray is left out, but wouldn't be noticed in a complex with a ligand, which nearly always has only one. In 189 reactions with no outer waters, ωB97M-V/def2-QZVPPD was 2.9 kJ/mol from the main method on average (4.2% of their free energies' mean size). In 189 reactions with no outer waters, ωB97M-V by Psi4 was 0.9 kJ/mol from the main method on average (1.3% of their free energies' mean size).", "runs": "The runs below include those on rival forms, whose warnings needn't apply to the forms that are used."}, "results": [{"model": "with 12 outer waters", "equation": "[MoO₂Cl₂(H₂O)₂] + H⁺ + e⁻ ⇌ [MoOCl₂(OH)(H₂O)₂]", "known_error": "Against 76 potentials that were measured, or follow from measured constants, ωB97M-V's values with 12 outer waters were 0.20 V off on average (34% of their mean size), with a mean error of +0.12. The other methods' average misses were: PBE0-D3(BJ) 0.19, r²SCAN-D4 0.31, CCSD(T) 0.08 (on 12). Between like-charged cases that differ only in the ion or the ligand, the 104 changes were off by 35% of their measured mean size, and 96% of the 83 of 0.2 V or more had the right sign. Within one oxidation state, the 46 changes were off by 14% of their measured mean size, and 100% of the 35 of 0.2 V or more had the right sign. The check of ωB97M-V, whose marks were 0.3 V, 50% and 85%, was passed. For the 4 with this case's charges, the mean error was +0.08. For the 6 with this ligand, the mean error was +0.02, with a standard deviation of 0.19. Too few have this ion to give an error for those.", "scatter": "Independent searches of one solute's outer waters scatter by about 6 kJ/mol, which here is a standard deviation of about 0.08 in the value.", "standard potential against the hydrogen electrode, in V": {"ωB97M-V": 0.7, "PBE0-D3(BJ)": 0.63, "r²SCAN-D4": 0.32}, "agreement": "The 3 methods agree in sign, and span 0.38, or 54% of ωB97M-V's value. They share the structures and the model of the water, whose errors aren't in that spread."}, {"model": "with no outer waters", "equation": "[MoO₂Cl₂(H₂O)₂] + H⁺ + e⁻ ⇌ [MoOCl₂(OH)(H₂O)₂]", "known_error": "Against 76 potentials that were measured, or follow from measured constants, ωB97M-V's values with no outer waters were 0.47 V off on average (83% of their mean size), with a mean error of +0.43. The other methods' average misses were: PBE0-D3(BJ) 0.36, r²SCAN-D4 0.27, LC-ωPBE-D3(BJ) 0.44, CCSD(T) 0.29 (on 12). Between like-charged cases that differ only in the ion or the ligand, the 104 changes were off by 29% of their measured mean size, and 99% of the 83 of 0.2 V or more had the right sign. Within one oxidation state, the 46 changes were off by 18% of their measured mean size, and 100% of the 35 of 0.2 V or more had the right sign. The check of ωB97M-V, whose marks were 0.3 V, 50% and 85%, was missed. For the 4 with this case's charges, the mean error was +0.25. For the 6 with this ligand, the mean error was +0.51, with a standard deviation of 0.38. Too few have this ion to give an error for those.", "standard potential against the hydrogen electrode, in V": {"ωB97M-V": 0.52, "PBE0-D3(BJ)": 0.4, "r²SCAN-D4": 0.07, "LC-ωPBE-D3(BJ)": 0.61}, "agreement": "The 4 methods agree in sign, and span 0.54, or 104% of ωB97M-V's value. They share the structures and the model of the water, whose errors aren't in that spread.", "in_another_continuum": {"ωB97M-V in C-PCM": 0.48}}], "change_per_unit_of_pH_V": -0.059, "free_energy's_parts_kJ_per_mol, with H₂ as the reductant": {"ωB97M-V energy in a vacuum": -45.0, "ωB97M-V SMD solvation": -28.3, "B3LYP-D4 nuclear motion, with spin and symmetry": 23.3, "total with no outer waters": -50.0, "ωB97M-V change to the model with outer waters": -17.2, "total with 12 outer waters": -67.2}, "species": [{"species": "[MoO₂Cl₂(H₂O)₂]", "spin": "singlet", "coordination_number": 6, "shape": "distorted octahedral", "opposite_each_other": ["Cl and Cl", "H₂O and O", "H₂O and O"], "bonds_to_the_centre": [{"donor": "Cl", "B3LYP-D4_lengths_Å": [2.365, 2.365], "ωB97M-V_bond_orders": [0.65, 0.65]}, {"donor": "O", "B3LYP-D4_lengths_Å": [1.688, 1.688], "ωB97M-V_bond_orders": [1.85, 1.85]}, {"donor": "H₂O", "B3LYP-D4_lengths_Å": [2.355, 2.357], "ωB97M-V_bond_orders": [0.19, 0.19]}], "ωB97M-V_charges_e": {"Mo": 1.65, "Cl, on average": -0.45, "H₂O, on average": 0.12, "O, on average": -0.49}, "most_positive_proton": {"on": "O", "ωB97M-V_charge_e": 0.435, "B3LYP-D4_bond_length_Å": 0.972}, "ωB97M-V_levels_eV": {"highest filled": -11.043, "lowest empty": -1.066}, "ωB97M-V_dipole_D": 10.95, "ωB97M-V_SMD_solvation_energy_kJ_per_mol": -96.6, "B3LYP-D4_zero_point_energy_kJ_per_mol": 151.1, "symmetry_number": 2, "searched": {"relaxations by the learned potential": 264, "constitutions ranked by DFT": 13, "forms that DFT began to relax": 9}, "other_forms": [{"form": "[MoO₂Cl₂(H₂O)]", "spin": "singlet", "shape": "trigonal bipyramidal", "donors": {"Cl": 2, "O": 2, "H₂O": 1}, "free_energy_above_it_with_no_outer_waters_kJ_per_mol": {"ωB97M-V": 20.0, "PBE0-D3(BJ)": 14.7, "r²SCAN-D4": 20.5, "LC-ωPBE-D3(BJ)": 17.4}}], "B3LYP-D4_harmonic_wavenumbers_cm⁻¹": "77i 62i 97 121 156 168 175 184 218 245 261 262 324 334 372 380 422 583 614 941 1005 1582 1587 3735 3738 3810 3811", "B3LYP-D4_atoms_Å": "Mo 0.000 0.000 0.000; Cl 0.596 -2.234 0.499; Cl -0.308 1.792 -1.513; O -0.926 -1.131 -1.848; O 0.992 0.782 1.120; O -1.524 0.018 0.724; O 1.868 -0.281 -1.406; H -0.607 -2.027 -2.048; H -0.957 -0.668 -2.702; H 1.855 0.138 -2.283; H 2.204 -1.181 -1.550", "its_clusters_with_outer_waters": [{"hydrogen_bonds_given_to_the_outer_waters": 4, "hydrogen_bonds_taken_from_them": 3, "ωB97M-V_charge_on_them_e": 0.22, "B3LYP-D4_bonds_to_the_centre_Å": {"Cl": [2.377, 2.403], "O": [1.694, 1.694], "H₂O": [2.253, 2.288]}, "ωB97M-V_chemical_potential_less_that_with_no_outer_waters_kJ_per_mol": 8.1}], "the_first_cluster's_B3LYP-D4_atoms_Å": "Mo 0.000 0.000 0.000; Cl 1.482 -1.775 0.549; Cl -1.204 1.537 -1.400; O -0.835 -1.514 -1.499; O 0.801 1.195 0.894; O -1.301 -0.462 0.981; O 1.436 0.189 -1.726; H -1.119 -2.381 -1.080; H -0.329 -1.745 -2.322; H 1.052 0.444 -2.609; H 2.042 -0.580 -1.936; O -4.331 -3.283 -1.011; H -4.120 -2.510 -1.591; H -4.733 -3.940 -1.599; O 5.716 1.223 -1.908; H 5.909 0.797 -1.059; H 4.833 1.656 -1.787; O -3.480 -1.097 -2.439; H -2.535 -1.123 -2.172; H -3.470 -1.224 -3.400; O 2.722 2.344 -4.545; H 3.449 1.941 -5.044; H 2.006 1.671 -4.549; O 5.019 -0.597 -3.822; H 4.689 -0.067 -4.564; H 5.318 0.066 -3.147; O 2.504 4.512 -0.193; H 2.740 3.768 -0.791; H 1.540 4.415 -0.039; O 0.534 -2.106 -3.768; H 0.339 -2.911 -4.270; H 1.467 -2.182 -3.453; O 3.230 2.359 -1.827; H 2.624 1.623 -1.598; H 3.096 2.457 -2.801; O 0.580 0.577 -4.249; H -0.302 0.957 -4.377; H 0.471 -0.400 -4.328; O -0.276 4.254 0.292; H -0.765 4.998 -0.092; H -0.593 3.475 -0.200; O -1.720 -3.730 -0.353; H -2.687 -3.687 -0.573; H -1.399 -4.545 -0.767; O 2.964 -1.806 -2.595; H 3.742 -1.400 -3.070; H 3.330 -2.451 -1.970"}, {"species": "[MoOCl₂(OH)(H₂O)₂]", "spin": "doublet", "spins_tried": ["doublet"], "ωB97M-V_⟨S²⟩": 0.758, "coordination_number": 6, "shape": "distorted octahedral", "opposite_each_other": ["Cl and H₂O", "Cl and OH", "H₂O and O"], "bonds_to_the_centre": [{"donor": "Cl", "B3LYP-D4_lengths_Å": [2.358, 2.42], "ωB97M-V_bond_orders": [0.7, 0.59]}, {"donor": "O", "B3LYP-D4_lengths_Å": [1.672], "ωB97M-V_bond_orders": [1.98]}, {"donor": "OH", "B3LYP-D4_lengths_Å": [1.931], "ωB97M-V_bond_orders": [0.76]}, {"donor": "H₂O", "B3LYP-D4_lengths_Å": [2.172, 2.379], "ωB97M-V_bond_orders": [0.3, 0.18]}], "ωB97M-V_charges_e": {"Mo": 1.6, "Cl, on average": -0.51, "O": -0.47, "H₂O, on average": 0.16, "OH": -0.42}, "ωB97M-V_spin_on_the_centre": 0.98, "most_positive_proton": {"on": "O", "ωB97M-V_charge_e": 0.449, "B3LYP-D4_bond_length_Å": 0.974}, "ωB97M-V_levels_eV": {"highest filled": -9.289, "lowest empty": -0.82}, "ωB97M-V_dipole_D": 12.56, "ωB97M-V_SMD_solvation_energy_kJ_per_mol": -124.8, "B3LYP-D4_zero_point_energy_kJ_per_mol": 178.0, "symmetry_number": 0.5, "searched": {"relaxations by the learned potential": 132, "constitutions ranked by DFT": 9, "forms that DFT began to relax": 7}, "other_forms": [{"form": "[MoOCl₂(OH)(H₂O)]", "spin": "doublet", "shape": "trigonal bipyramidal", "donors": {"Cl": 2, "O": 1, "OH": 1, "H₂O": 1}, "free_energy_above_it_with_no_outer_waters_kJ_per_mol": {"ωB97M-V": 3.8, "PBE0-D3(BJ)": -2.6, "r²SCAN-D4": 2.9, "LC-ωPBE-D3(BJ)": 1.4}}], "B3LYP-D4_harmonic_wavenumbers_cm⁻¹": "99 124 130 147 155 164 173 192 203 234 240 253 273 299 334 353 362 467 559 596 704 740 1001 1566 1581 3707 3746 3756 3781 3828", "B3LYP-D4_atoms_Å": "Mo 0.000 0.000 0.000; Cl -2.032 0.000 -1.314; Cl -1.042 1.015 1.855; O 0.728 1.335 -0.695; O -1.085 -1.997 0.702; O 0.806 -1.413 -1.440; O 1.339 -0.789 1.145; H 1.292 -0.618 2.100; H 1.378 -2.112 -1.075; H 0.204 -1.845 -2.072; H -1.750 -2.406 0.124; H -0.494 -2.713 0.986", "its_clusters_with_outer_waters": [{"hydrogen_bonds_given_to_the_outer_waters": 5, "hydrogen_bonds_taken_from_them": 4, "ωB97M-V_charge_on_them_e": 0.24, "B3LYP-D4_bonds_to_the_centre_Å": {"Cl": [2.39, 2.458], "O": [1.673], "OH": [1.946], "H₂O": [2.106, 2.347]}, "ωB97M-V_chemical_potential_less_that_with_no_outer_waters_kJ_per_mol": -9.1}], "the_first_cluster's_B3LYP-D4_atoms_Å": "Mo 0.000 0.000 0.000; Cl -0.600 0.840 -2.231; Cl -0.930 1.947 1.027; O 1.601 0.479 -0.076; O -2.230 -0.715 -0.155; O 0.330 -1.865 -0.920; O -0.105 -0.957 1.691; H -0.551 -0.565 2.495; H 0.819 -2.589 -0.412; H -0.481 -2.305 -1.340; H -2.336 -1.494 -0.747; H -2.735 -0.931 0.669; O -3.482 1.236 3.097; H -2.972 1.690 2.406; H -3.751 0.389 2.671; O -1.594 -1.536 -4.288; H -2.394 -1.224 -4.738; H -1.277 -0.762 -3.783; O 3.680 -3.178 1.626; H 3.269 -2.443 2.152; H 3.985 -3.822 2.283; O 2.390 -1.133 2.873; H 1.507 -1.087 2.433; H 2.191 -1.296 3.807; O -1.260 -0.240 4.016; H -2.018 0.354 3.819; H -1.678 -1.118 4.149; O -1.823 -5.509 -1.692; H -0.854 -5.695 -1.592; H -2.232 -5.842 -0.879; O -0.855 -3.536 1.825; H -0.613 -2.576 1.718; H -1.478 -3.715 1.103; O 0.880 -5.843 -1.518; H 1.180 -6.705 -1.195; H 1.172 -5.191 -0.834; O -2.504 -2.755 3.856; H -2.851 -3.425 4.463; H -1.905 -3.224 3.224; O 1.431 -3.893 0.312; H 2.278 -3.702 0.797; H 0.727 -3.960 0.996; O -3.834 -1.263 1.987; H -4.682 -1.644 1.711; H -3.476 -1.866 2.684; O -1.889 -2.815 -1.884; H -1.901 -2.534 -2.828; H -1.926 -3.806 -1.846"}], "run_times": ["a search by a learned potential (OrbMol-v2, with a cheap continuum), with single points by B3LYP-D4 in C-PCM water in PySCF, 2 runs (3 to 14 atoms): 18 to 98 s each on 8 vCPUs (AMD EPYC).", "relaxation of the likeliest forms by B3LYP-D4 in C-PCM water, in PySCF, 2 runs (11 to 12 atoms): 157 to 377 s each on 8 vCPUs (AMD EPYC).", "a search by a learned potential (OrbMol-v2, with a cheap continuum), with single points and forces by B3LYP-D4 in C-PCM water in PySCF, 2 runs (14 to 15 atoms): 151 to 211 s each on 8 vCPUs (AMD EPYC, Intel Xeon).", "relaxation of the likeliest forms by B3LYP-D4 in C-PCM water, in PySCF, 2 runs (3 to 8 atoms): 17 to 177 s each on 4 vCPUs (AMD EPYC).", "vibrations by B3LYP-D4 in C-PCM water, in PySCF, 3 runs (2 to 8 atoms): 5 to 185 s each on 4 vCPUs (AMD EPYC, Intel Xeon).", "def2-TZVPD single points in PySCF, in four functionals in SMD water, and in ωB97M-V also in C-PCM and a vacuum, 9 runs (2 to 12 atoms): 5 to 462 s each on 4 vCPUs (AMD EPYC, Intel Xeon).", "vibrations by B3LYP-D4 in C-PCM water, in PySCF, 3 runs (9 to 12 atoms): 137 to 151 s each on 16 vCPUs (AMD EPYC, Intel Xeon).", "a search for forms with more bound waters by a learned potential (OrbMol-v2, with a cheap continuum), with single points by B3LYP-D4 in C-PCM water in PySCF (14 atoms): 38 s on 8 vCPUs (Intel Xeon).", "a search of outer waters by a learned potential (OrbMol-v2, with a cheap continuum), 2 runs (47 to 48 atoms): 484 to 1,220 s each on 32 vCPUs (AMD EPYC, Intel Xeon).", "relaxation with outer waters by B3LYP-D4 in C-PCM water, in PySCF, 4 runs (47 to 48 atoms): 691 to 1,683 s each on 16 vCPUs (AMD EPYC, Intel Xeon).", "a search of outer waters by a learned potential (OrbMol-v2, with a cheap continuum), with a closed-shell stand-in for the centre, 2 runs (47 to 48 atoms): 943 to 1,144 s each on 32 vCPUs (AMD EPYC).", "vibrations with outer waters by B3LYP-D4 in C-PCM water, in PySCF, 5 runs (47 to 48 atoms): 1,353 to 1,835 s each on 32 vCPUs (AMD EPYC, Intel Xeon).", "def2-TZVPD single points in PySCF, in three functionals in SMD water, 2 runs (47 to 48 atoms): 1,214 to 2,298 s each on 16 vCPUs (Intel Xeon).", "relaxation by B3LYP-D4 in C-PCM water, in PySCF (2 atoms): 17 s on 4 vCPUs (AMD EPYC)."]}